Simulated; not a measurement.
{"material": "amorphous SiO₂/largely crystalline HfO₂ with an oxide layer of Ag", "family": "dipole layers between amorphous silica and largely crystalline hafnia", "design": {"dopant": "Ag", "codopant": null, "share": 50}, "added_cations_1e14_per_cm2": {"Ag": 7.26}, "method": "Learned potentials made this structure. NEP89 quenched the two films, and PET-MAD relaxed them, and then, with every mass set to 25 u, melted the middle of the stack at 5000 K, held it at 3200 K for 4.5 ps, cooled it to 1400 K in 9 ps and then to 100 K, and relaxed it. r²SCAN at 500 eV (PAW, Γ point, dipole correction) then relaxed it for up to 12 steps, towards 0.12 eV/Å. Atoms tagged 0 stayed where the potentials put them, and those tagged 2 moved as one body. The undoped stacks' and crystalline oxides' values were calculated beforehand in the DFT code, with the same PAW files. A threshold shift is the vacuum step of a blank, which is the same stack with a layer of HfO₂, less this stack's.", "check_against_measurements": "This method missed its check: for six elements, differences between mean shifts were 0.32 V off, where 0.25 was allowed and predicting no change gives 0.44. That supports a large change's direction, and not its size. The other quantities are unchecked. No measured shift was compared for Ag.", "limits": "There is no silicon channel, gate metal or fixed charge, and the layer was put at the interface by hand. The potentials have no explicit long-range electrostatics. PET-MAD's energies favour large dipoles more than r²SCAN's do, so it probably exaggerates differences between layers. The slab's free faces can set its gap. The melt's height is fixed by an assumed volume for each oxide, which the added thickness mostly repeats.", "note": "This is one small glass. Its step scatters from glass to glass by 0.6 to 1.2 V, depending on the layer, so only the mean of many is a prediction. A state's shares are as the DFT code divides it among the atoms, and another division would give other shares.", "zero_of_the_shifts": "The blank only adds HfO₂ to HfO₂, which should shift nothing, yet its vacuum step lies 0.26 ± 0.05 V from that of the stack with no layer, for an unknown cause. So the zero of these shifts is unsure by about that much, and those from the blank were mostly more negative than the measured ones.", "threshold_shift_of_all_cells_V": {"mean": -0.943, "standard_error": 0.082, "cells": 121, "mean_from_the_stack_with_no_layer": -0.669}, "r2SCAN": {"vacuum_step_hafnia_less_silica_eV": -0.34, "slab_gap_eV": 2.554, "highest_filled_state_shares": {"Si": 0.01, "O": 0.35, "Hf": 0.01, "Ag": 0.62}, "lowest_empty_state_shares": {"Si": 0.06, "O": 0.44, "Hf": 0.03, "Ag": 0.46}, "threshold_shift_V": -1.752, "largest_force_left_eV_per_angstrom": 0.086, "dopants": {"Ag": {"effective_coordination_number": 3.16, "oxygen_bond_angstrom": 2.3, "share_of_its_oxygens_on_Si": 0.65, "share_of_its_oxygens_on_Hf": 0.52}}, "Si_O_Si_bridges": 42, "oxygens_on_one_Si": 12, "O_O_bonds": 0}, "structure_from_the_learned_potentials": {"cell_angstrom": [10.5, 10.5, 29.0], "elements": "Si O Si Si Si O O O O Si O O Si O O O O O Si O O Si O O Si Si O Si O Si O O O O Si O O Si O Si O O O Si Si O Si Si Si O Si O O O Si O O O O O O O O Si O O O O O Si O O O Hf Hf Hf Hf Hf Hf O Hf O Hf O O O O O Hf Hf O O O O Hf O O O Hf O O O O O Hf O O O O Hf Hf Hf Hf O O O O O O O O Hf O Hf O O O Hf O O O O Hf O O O O Hf O Hf O O Hf O O Ag O O Ag Ag O Ag Ag Ag Ag Ag", "tags": "111101100011101111100011001001100010010001111001001111000110010000110111121221211111212122211222211112121211212212112211112112211122112222221222111111111111", "positions_angstrom": [[9.353, 5.791, 11.706], [8.612, 8.902, 16.115], [4.366, 4.817, 12.023], [2.298, 7.211, 9.784], [8.864, 7.868, 6.645], [7.568, 2.361, 12.365], [1.446, 5.882, 10.072], [5.533, 2.681, 6.982], [7.373, 4.471, 6.342], [2.384, 2.802, 9.198], [1.841, 2.363, 16.107], [8.993, 4.458, 10.733], [0.889, 2.21, 14.793], [10.433, 10.126, 8.873], [4.702, 10.023, 10.611], [8.655, 1.225, 10.119], [6.806, 8.313, 10.318], [3.309, 1.736, 10.016], [7.938, 7.375, 9.676], [9.747, 3.645, 5.694], [7.304, 3.575, 8.787], [9.928, 2.061, 6.074], [0.053, 0.762, 14.939], [4.23, 6.219, 12.827], [4.35, 5.27, 9.102], [6.373, 3.944, 7.493], [2.722, 7.904, 11.211], [0.784, 9.171, 7.861], [3.167, 4.187, 8.983], [1.443, 4.651, 11.104], [7.241, 3.942, 14.503], [6.188, 0.344, 5.964], [8.029, 0.079, 7.809], [1.421, 7.861, 8.547], [6.481, 2.912, 13.544], [2.064, 2.247, 7.735], [4.922, 0.519, 8.316], [5.479, 7.924, 17.625], [10.311, 8.581, 6.724], [8.949, 4.845, 6.475], [3.718, 6.763, 9.182], [0.329, 5.178, 12.163], [5.258, 3.752, 12.825], [8.363, 4.672, 9.269], [4.697, 0.928, 9.839], [1.906, 10.106, 7.178], [2.13, 1.106, 6.601], [7.335, 1.32, 11.133], [5.07, 1.144, 6.816], [5.334, 5.141, 7.834], [5.948, 9.25, 11.311], [5.184, 8.467, 12.482], [5.977, 1.774, 10.367], [9.254, 7.1, 10.636], [7.746, 10.481, 6.203], [3.649, 1.097, 6.018], [9.071, 6.394, 5.97], [5.026, 4.99, 10.555], [2.827, 4.325, 11.862], [9.815, 1.931, 7.703], [0.899, 1.515, 5.603], [2.895, 8.287, 13.867], [9.45, 4.824, 8.032], [9.256, 0.728, 8.642], [8.181, 7.773, 8.13], [7.981, 8.925, 5.764], [1.632, 2.043, 13.375], [7.039, 10.362, 11.804], [8.751, 1.072, 5.486], [3.658, 7.773, 12.601], [7.341, 5.905, 9.477], [1.148, 3.269, 10.196], [8.778, 6.36, 19.637], [7.037, 9.035, 23.085], [2.177, 2.066, 18.103], [8.787, 6.451, 21.986], [5.284, 1.199, 21.983], [3.803, 9.93, 19.327], [5.284, 6.449, 21.987], [8.482, 6.115, 12.976], [7.081, 5.211, 19.301], [3.862, 3.13, 18.346], [8.58, 2.488, 18.347], [5.613, 8.256, 16.068], [1.783, 10.33, 23.454], [7.517, 0.705, 17.705], [0.04, 5.042, 21.506], [9.892, 3.837, 17.578], [0.036, 9.038, 23.086], [1.784, 6.449, 21.99], [0.032, 10.292, 21.501], [1.781, 6.232, 19.875], [3.376, 0.47, 17.767], [3.533, 10.287, 21.499], [0.036, 3.786, 23.088], [7.036, 2.312, 21.695], [1.783, 2.636, 23.511], [6.7, 6.864, 17.993], [9.012, 7.504, 17.641], [3.854, 8.05, 18.072], [8.771, 9.05, 19.127], [8.787, 7.887, 23.513], [0.325, 8.795, 17.635], [5.284, 10.328, 23.456], [7.177, 10.304, 19.444], [0.036, 7.568, 21.695], [5.762, 1.658, 14.281], [1.741, 0.972, 19.821], [8.783, 10.328, 23.46], [3.381, 4.819, 19.275], [8.786, 1.2, 21.985], [3.536, 9.035, 23.084], [10.439, 4.89, 19.331], [1.785, 7.889, 23.514], [7.025, 3.754, 17.922], [5.188, 5.715, 19.816], [7.037, 10.285, 21.5], [3.534, 7.562, 21.698], [8.618, 6.036, 16.269], [0.174, 6.32, 17.86], [0.003, 3.606, 14.735], [1.866, 7.442, 18.213], [0.035, 2.32, 21.693], [9.238, 0.278, 16.394], [1.567, 3.677, 19.303], [7.036, 7.562, 21.696], [8.782, 5.078, 23.457], [8.834, 4.148, 15.718], [8.812, 1.068, 19.915], [8.743, 3.831, 19.845], [5.285, 2.636, 23.51], [3.532, 5.035, 21.504], [0.177, 10.063, 19.356], [10.408, 0.996, 17.88], [7.033, 5.036, 21.502], [3.534, 2.313, 21.696], [5.283, 5.077, 23.46], [3.534, 3.784, 23.087], [8.787, 2.636, 23.513], [1.782, 1.201, 21.982], [8.579, 2.165, 16.142], [5.286, 7.887, 23.51], [7.036, 3.784, 23.085], [1.785, 5.079, 23.466], [5.755, 9.091, 18.762], [1.644, 4.794, 16.087], [2.905, 5.748, 17.575], [1.93, 8.949, 19.6], [5.705, 10.194, 15.183], [8.749, 7.724, 14.326], [5.325, 0.785, 19.907], [1.547, 9.773, 14.312], [5.457, 1.995, 17.088], [6.23, 6.65, 14.568], [3.665, 1.654, 13.777], [10.238, 2.327, 12.062]]}, "structure_after_r2SCAN": {"cell_angstrom": [10.5, 10.5, 29.0], "elements": "Si O Si Si Si O O O O Si O O Si O O O O O Si O O Si O O Si Si O Si O Si O O O O Si O O Si O Si O O O Si Si O Si Si Si O Si O O O Si O O O O O O O O Si O O O O O Si O O O Hf Hf Hf Hf Hf Hf O Hf O Hf O O O O O Hf Hf O O O O Hf O O O Hf O O O O O Hf O O O O Hf Hf Hf Hf O O O O O O O O Hf O Hf O O O Hf O O O O Hf O O O O Hf O Hf O O Hf O O Ag O O Ag Ag O Ag Ag Ag Ag Ag", "tags": "111101100011101111100011001001100010010001111001001111000110010000110111121221211111212122211222211112121211212212112211112112211122112222221222111111111111", "positions_angstrom": [[9.324, 5.722, 11.684], [8.373, 8.658, 15.955], [4.326, 4.743, 11.989], [2.288, 7.193, 9.778], [8.864, 7.868, 6.645], [7.503, 2.307, 12.353], [1.423, 5.866, 10.022], [5.533, 2.681, 6.982], [7.373, 4.471, 6.342], [2.384, 2.802, 9.198], [1.681, 2.102, 15.857], [9.033, 4.4, 10.687], [0.754, 1.943, 14.534], [10.433, 10.126, 8.873], [4.666, 10.006, 10.607], [8.641, 1.215, 10.108], [6.75, 8.284, 10.255], [3.294, 1.724, 10.012], [7.922, 7.358, 9.674], [9.747, 3.645, 5.694], [7.304, 3.575, 8.787], [9.928, 2.061, 6.074], [-0.105, 0.513, 14.658], [4.213, 6.135, 12.797], [4.35, 5.27, 9.102], [6.373, 3.944, 7.493], [2.71, 7.853, 11.214], [0.784, 9.171, 7.861], [3.167, 4.187, 8.983], [1.405, 4.641, 11.062], [6.978, 3.785, 14.507], [6.188, 0.344, 5.964], [8.029, 0.079, 7.809], [1.421, 7.861, 8.547], [6.324, 2.741, 13.485], [2.064, 2.247, 7.735], [4.922, 0.519, 8.316], [5.303, 7.611, 17.398], [10.311, 8.581, 6.724], [8.949, 4.845, 6.475], [3.718, 6.763, 9.182], [0.324, 5.196, 12.139], [5.121, 3.582, 12.75], [8.369, 4.658, 9.257], [4.676, 0.91, 9.838], [1.906, 10.106, 7.178], [2.13, 1.106, 6.601], [7.31, 1.278, 11.114], [5.07, 1.144, 6.816], [5.334, 5.141, 7.834], [5.914, 9.209, 11.279], [5.169, 8.403, 12.441], [5.964, 1.747, 10.344], [9.213, 7.076, 10.667], [7.746, 10.481, 6.203], [3.649, 1.097, 6.018], [9.071, 6.394, 5.97], [5.026, 4.957, 10.543], [2.78, 4.287, 11.81], [9.815, 1.931, 7.703], [0.899, 1.515, 5.603], [2.895, 8.197, 13.847], [9.45, 4.824, 8.032], [9.256, 0.728, 8.642], [8.181, 7.773, 8.13], [7.981, 8.925, 5.764], [1.546, 1.802, 13.14], [7.028, 10.306, 11.748], [8.751, 1.072, 5.486], [3.669, 7.683, 12.587], [7.346, 5.885, 9.469], [1.119, 3.265, 10.146], [8.628, 6.047, 19.376], [6.883, 8.692, 22.821], [2.018, 1.745, 17.836], [8.633, 6.108, 21.722], [5.131, 0.856, 21.72], [3.639, 9.622, 19.072], [5.131, 6.105, 21.723], [8.362, 5.869, 12.91], [6.929, 4.894, 19.048], [3.704, 2.806, 18.065], [8.443, 2.194, 18.087], [5.376, 7.903, 15.83], [1.63, 9.987, 23.19], [7.38, 0.437, 17.44], [-0.114, 4.699, 21.243], [9.769, 3.542, 17.314], [-0.118, 8.695, 22.822], [1.631, 6.106, 21.726], [-0.121, 9.948, 21.238], [1.635, 5.895, 19.616], [3.189, 0.125, 17.495], [3.38, 9.944, 21.236], [-0.118, 3.442, 22.824], [6.883, 1.969, 21.432], [1.63, 2.293, 23.247], [6.523, 6.557, 17.765], [8.875, 7.228, 17.441], [3.706, 7.714, 17.915], [8.609, 8.753, 18.912], [8.633, 7.544, 23.249], [0.156, 8.495, 17.389], [5.131, 9.985, 23.192], [7.018, 10.023, 19.175], [-0.117, 7.225, 21.432], [5.652, 1.413, 14.111], [1.597, 0.645, 19.554], [8.63, 9.985, 23.196], [3.228, 4.485, 19.006], [8.633, 0.857, 21.721], [3.382, 8.692, 22.82], [10.305, 4.583, 19.078], [1.632, 7.546, 23.25], [6.889, 3.456, 17.668], [5.031, 5.365, 19.548], [6.884, 9.942, 21.236], [3.381, 7.218, 21.434], [8.479, 5.769, 16.073], [0.035, 6.018, 17.623], [-0.143, 3.334, 14.434], [1.71, 7.136, 17.979], [-0.119, 1.976, 21.429], [9.079, 0.013, 16.119], [1.411, 3.352, 19.027], [6.883, 7.219, 21.433], [8.629, 4.734, 23.193], [8.746, 3.895, 15.513], [8.668, 0.763, 19.65], [8.608, 3.519, 19.588], [5.132, 2.293, 23.246], [3.378, 4.692, 21.24], [0.017, 9.76, 19.103], [10.261, 0.7, 17.606], [6.879, 4.693, 21.238], [3.381, 1.97, 21.432], [5.13, 4.734, 23.196], [3.38, 3.441, 22.823], [8.633, 2.293, 23.249], [1.629, 0.858, 21.718], [8.448, 1.904, 15.864], [5.132, 7.544, 23.246], [6.882, 3.44, 22.821], [1.632, 4.736, 23.203], [5.615, 8.83, 18.453], [1.546, 4.566, 15.74], [2.762, 5.441, 17.317], [1.754, 8.629, 19.36], [5.416, 9.882, 14.994], [8.392, 7.531, 14.175], [5.164, 0.48, 19.639], [1.456, 9.593, 14.167], [5.317, 1.739, 16.765], [6.118, 6.005, 14.86], [3.557, 1.318, 13.587], [10.157, 2.282, 11.926]]}, "run_times": ["melt and quench of 2 cells with the learned potential PET-MAD, 64 runs (156 atoms): 2,082 to 5,046 s each on 4 vCPUs (AMD EPYC, Intel Xeon).", "r²SCAN relaxation, 124 runs (156 atoms): 103 to 966 s each on 16 vCPUs (AMD EPYC, Intel Xeon).", "HSE06 single point, 4 runs (156 atoms): 426 to 676 s each on 16 vCPUs (AMD EPYC, Intel Xeon)."]}